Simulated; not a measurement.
{"material": "amorphous Ge₉As₅Sb₅Se₈₁", "nominal_atomic_percent": {"As": 5.0, "Ge": 9.0, "Sb": 5.0, "Se": 81.0}, "how_its_cells_were_made": "A learned potential (a NEP) cooled 6 melts of about 100 atoms (starting temperature 1200 K) at 0.7 K/ps, under 0.3 GPa, and another, PET-MAD, annealed them. VASP, in r²SCAN+rVV10 without spin, then relaxed each glass's atoms and volume at 0 K. The melts were cooled under a load, which was chosen to bring six trial glasses near their measured densities. So fast a quench leaves more disorder than a real glass has, and the composition may really crystallise or unmix.", "cell": "Number 6 of 6. One cell's values scatter about the glass's.", "atoms_in_the_cell": {"As": 5, "Ge": 9, "Sb": 5, "Se": 81}, "structure": {"method": "A learned potential's quench, last relaxed in r²SCAN+rVV10 by our DFT code.", "cubic_cell_side_angstrom": 14.503, "positions_angstrom": {"As": [[9.83, 10.92, 4.3], [9.72, 3.28, 5.93], [13.83, 12.54, 6.67], [0.99, 9.42, 5.76], [13.75, 11.33, 0.5]], "Ge": [[13.08, 2.63, 5.27], [11.34, 2.87, 14.26], [8.65, 7.73, 4.85], [1.64, 0.5, 11.48], [12.78, 8.17, 1.45], [6.89, 4.69, 5.18], [11.01, 11.5, 12.54], [8.15, 2.89, 12.72], [11.14, 11.59, 9.48]], "Sb": [[11.08, 6.7, 13.49], [3.93, 3.17, 0.06], [0.09, 4.39, 10.29], [2.29, 11.62, 2.61], [10.31, 13.93, 5.91]], "Se": [[4.62, 5.13, 4.58], [10.87, 6.81, 1.57], [5.21, 12.46, 14.18], [6.41, 1.29, 13.12], [14.25, 2.98, 1.9], [5.23, 0.42, 5.84], [8.35, 4.65, 14.32], [12.76, 7.27, 8.11], [12.31, 10.38, 2.16], [9.8, 12.84, 10.98], [2.57, 14.07, 13.45], [2.44, 8.63, 7.63], [4.8, 11.26, 7.43], [6.62, 11.16, 1.06], [7.58, 8.05, 11.56], [13.34, 4.32, 3.62], [4.13, 8.98, 4.47], [8.9, 13.1, 3.81], [2.05, 1.38, 0.35], [12.2, 12.96, 13.95], [7.51, 3.98, 10.72], [2.65, 2.66, 11.21], [12.32, 13.37, 8.43], [13.28, 8.18, 13.63], [9.8, 2.03, 8.04], [3.31, 7.32, 13.62], [10.19, 1.69, 12.54], [12.67, 4.62, 13.38], [7.63, 2.44, 4.97], [1.66, 10.02, 11.08], [2.02, 13.46, 9.7], [9.61, 10.02, 13.73], [5.58, 2.64, 2.02], [0.22, 13.02, 1.92], [10.96, 8.15, 5.11], [1.91, 1.91, 6.68], [10.95, 1.72, 4.43], [4.61, 5.88, 12.13], [12.27, 10.16, 11.01], [3.11, 14.47, 7.05], [0.98, 4.85, 7.88], [9.67, 3.45, 1.33], [13.43, 2.12, 9.79], [8.85, 11.75, 0.69], [0.2, 0.9, 5.23], [1.06, 8.39, 9.48], [9.69, 4.97, 10.5], [5.42, 13.61, 3.79], [3.25, 5.34, 8.36], [12.35, 12.84, 4.76], [4.33, 3.3, 8.05], [5.42, 7.5, 10.68], [12.5, 3.56, 7.32], [6.65, 0.82, 0.92], [8.95, 11.35, 6.6], [4.73, 2.33, 10.21], [3.35, 14.21, 3.02], [8.4, 5.71, 3.68], [7.54, 5.4, 7.34], [6.72, 14.03, 7.52], [5.9, 10.33, 5.58], [6.02, 12.02, 10.82], [9.04, 7.2, 9.97], [10.14, 9.97, 8.08], [7.55, 1.47, 8.59], [8.02, 9.51, 3.42], [1.54, 9.03, 1.88], [4.97, 7.13, 3.37], [13.55, 10.17, 6.97], [0.38, 11.91, 10.5], [1.99, 11.57, 5.23], [7.15, 7.67, 6.74], [6.36, 10.51, 9.16], [1.65, 5.87, 14.24], [2.59, 4.75, 1.61], [13.89, 1.1, 11.89], [11.66, 6.11, 6.29], [12.66, 1.42, 1.11], [4.45, 11.11, 12.45], [0.07, 7.42, 2.79], [12.51, 6.08, 10.1]]}}, "density": {"method": "The volume that VASP's r²SCAN+rVV10 gave after the learned potential's quench.", "known_error": "It was about 4% under the measured density in 32 chalcogenide glasses and films.", "g_per_cm3": 4.37}, "thermal_conductivity": {"method": "Calculated by the harmonic theory of Allen and Feldman, in r²SCAN+rVV10 without spin, by our plane-wave PAW DFT code. That relaxed the cell's atoms again at its volume, to 0.003 eV/Å, and found its force constants by perturbation theory, at 300 eV and Γ. They were interpolated to 4×4×4 wavevectors, with the long-ranged forces of the Born charges. A mode's diffusivity sums its couplings to the others by the heat flux, and we gave that sum's delta function a Gaussian's standard deviation of 0.35 meV, which is four spacings of the lower half of the modes. The modes have Bose–Einstein statistics, and the structure is frozen at every temperature. Anharmonicity, the long free paths of sound waves, any electrons' heat and a film's interfaces are left out.", "known_error": "It usually reads low, and it failed its check on changes. For about 35 chalcogenide glasses and films at room temperature, it gave a median of about 0.75 of the measured value, and 0.6 to 1.15 for eight in ten. Most bulk selenides read about 0.7, as did Ge₂Sb₂Te₅, the best-measured film, while one laboratory's films and two Te-rich glasses mostly read high. It followed the changes among bulk Ge–Ga–Se glasses, but among like tellurides it did worse than assuming none. Other temperatures are unchecked, and many such glasses soften or crystallise below 600 K.", "at_300_k_w_per_m_k": 0.134, "along_x_y_and_z_at_300_k_w_per_m_k": [0.145, 0.135, 0.121], "by_temperature_w_per_m_k": {"100 K": 0.123, "150 K": 0.129, "200 K": 0.132, "250 K": 0.133, "300 K": 0.134, "400 K": 0.134, "500 K": 0.135, "600 K": 0.135}}, "dielectric_response": {"method": "Perturbation theory in r²SCAN+rVV10 by our DFT code, on one shifted k-point, with the ions' part from the harmonic modes at Γ. One soft mode can dominate that part in a cell.", "known_error": "These weren't checked against measurements, and defect levels in a quenched cell's gap can inflate them. In 99 chalcogenide cells the electronic constant was a median 6% above that of a method in VASP, and the static one 9%.", "electronic_dielectric_constant": 8.12, "static_dielectric_constant": 11.8, "mean_born_charges_e": {"As": 2.11, "Ge": 2.44, "Sb": 2.75, "Se": -0.57}}, "run_times": ["r²SCAN+rVV10 relaxation, perturbation theory with a field and Allen–Feldman sums in our DFT code (100 atoms): 1,145 s on 16 vCPUs (AMD EPYC)."]}